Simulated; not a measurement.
{"material": "GaN with Zn on 16.7% of the cation sites and Nb on 8.33% of the cation sites, stress-free", "wanted": "its permittivity, stiffness and piezoelectric constants", "series": ["GaN with 8 X on cation sites and 4 Nb on cation sites, in a cell of 48 formula units, stress-free: the element X changes", "GaN with 2n Zn on cation sites and n Nb on cation sites, in a cell of 48 formula units, stress-free: the number n changes", "GaN with 8 Zn on cation sites and 4 X on cation sites, in a cell of 48 formula units, stress-free: the element X changes"], "method": "Plane-wave PAW DFT in our DFT code, at 0 K, in a neutral periodic cell of 48 formula units, Ga36Zn8Nb4N48, with a smooth cutoff centred at 570 eV (510 in HSE06). Structures were searched with the learned potential PET-MAD, and relaxed on the forces of r²SCAN+rVV10. The cations are in one fixed quasi-random arrangement. The cell's a and c are relaxed, and it keeps its hexagonal shape. Values in r²SCAN, PBEsol, LDA and HSE06 are each relaxed again in that functional, on its own lattice. Gaps are between the last filled and the first empty level on four k-points that include Γ, after a search for lower electronic states. Optical permittivities and Born charges are by perturbation theory, on k-points that our DFT code refines. The ions' harmonic response, the stiffness and the Berry phases are by finite differences on a shifted 2×2×2 k-mesh, and in HSE06 on those four points.", "definitions": "Permittivities are relative and at fixed strain, stiffnesses are at fixed field, and piezoelectric constants are the proper ones. All are those of one domain, with no part from moving walls, hopping defects or a change of phase. Axis 3 is c, from a cation to the anion that it bonds along c, and the tensors are averaged about it. d33f = e33/C33 and e31f = e31 − e33·C13/C33 are a clamped film's, kt² = e33²/(e33² + ε₀·ε33·C33), and the sound speed is the longitudinal one at open circuit. The effective polar frequency is that at which one vibration with all the Born charges' strength would give the ions' part of the permittivity. The shifts are means along axis 3, for a field or a strain along it, and linearity is tested only there. Coordinations are Hoppe's effective ones.", "known_errors": ["Mean errors of r²SCAN+rVV10 against measurements at room temperature, with marks that were set beforehand: undoped wurtzites' stiffness, 5% on 15 values (mark 10%); undoped wurtzites' piezoelectric constants, 17% on 6 values (mark 20%); undoped wurtzites' static permittivity, 8% on 5 values (mark 15%); d33 in wurtzite alloys other than AlScN, 57% on 4 values (mark 30%), which misses; their gain in d33, 37% on 6 changes with doping (mark 50%); wurtzites' optical permittivity, 12% on 11 values (mark 10%) and 37% on 5 changes with doping (mark 50%), which misses.", "For GaN alone, the sizes were off by these amounts: static permittivity +0 to +1% (2 values); stiffness −2 to +5% (5 values); optical permittivity +1% (1 value).", "Most alloys' measured values are films' or resonators', and laboratories differ by up to about half, so that error may not all be the method's. Strained films, GaN's piezoelectric constants and hosts other than AlN, GaN and ZnO weren't checked against measurements.", "Against denser k-meshes, in three alloys, the semilocal permittivities, stiffnesses and e33 moved by 0.2% at most, and the shears' e by under 2%.", "In 8 polar cells VASP, along our DFT code's patterns of shifts, differed on average by 12.6% in the ions' part of ε33, 1.2% in e33 and 0.3% in C33.", "In 12 nitride alloys, the standard deviation between two or three quasi-random arrangements was 0 to 8% in e33, 1 to 12% in d33f and 0 to 5% in ε33."], "phases": {"wurtzite": {"static_permittivity_33": {"r²SCAN+rVV10": 12.32, "r²SCAN": 12.45, "PBEsol": 13.19, "LDA": 12.68, "HSE06": 12.06}, "static_permittivity_11": {"r²SCAN+rVV10": 10.91, "r²SCAN": 11.0, "PBEsol": 11.64, "LDA": 11.22, "HSE06": 10.59}, "optical_permittivity_33": {"r²SCAN+rVV10": 6.18, "r²SCAN": 6.16, "PBEsol": 6.8, "LDA": 6.65, "HSE06": 5.67}, "optical_permittivity_11": {"r²SCAN+rVV10": 5.96, "r²SCAN": 5.94, "PBEsol": 6.54, "LDA": 6.39, "HSE06": 5.49}, "e33_C_per_m2": {"r²SCAN+rVV10": 0.92, "r²SCAN": 0.84, "PBEsol": 0.89, "LDA": 0.98, "HSE06": 0.85}, "e31_C_per_m2": {"r²SCAN+rVV10": -0.37, "r²SCAN": -0.33, "PBEsol": -0.36, "LDA": -0.4, "HSE06": -0.32}, "e15_C_per_m2": {"r²SCAN+rVV10": -0.25, "r²SCAN": -0.22, "PBEsol": -0.23, "LDA": -0.26, "HSE06": -0.22}, "d33_pm_per_V": {"r²SCAN+rVV10": 3.8, "r²SCAN": 3.4, "PBEsol": 3.9, "LDA": 4.0, "HSE06": 3.4}, "d31_pm_per_V": {"r²SCAN+rVV10": -1.7, "r²SCAN": -1.5, "PBEsol": -1.7, "LDA": -1.8, "HSE06": -1.5}, "d15_pm_per_V": {"r²SCAN+rVV10": -3.1, "r²SCAN": -2.6, "PBEsol": -3.0, "LDA": -3.2, "HSE06": -2.6}, "d33f_pm_per_V": {"r²SCAN+rVV10": 2.71, "r²SCAN": 2.5, "PBEsol": 2.78, "LDA": 2.84, "HSE06": 2.53}, "e31f_C_per_m2": {"r²SCAN+rVV10": -0.65, "r²SCAN": -0.58, "PBEsol": -0.64, "LDA": -0.71, "HSE06": -0.57}, "thickness_coupling_kt2_percent": {"r²SCAN+rVV10": 2.2, "r²SCAN": 1.9, "PBEsol": 2.1, "LDA": 2.4, "HSE06": 2.0}, "C33_GPa": {"r²SCAN+rVV10": 340, "r²SCAN": 336, "PBEsol": 322, "LDA": 345, "HSE06": 336}, "C11_GPa": {"r²SCAN+rVV10": 318, "r²SCAN": 315, "PBEsol": 301, "LDA": 321, "HSE06": 319}, "C12_GPa": {"r²SCAN+rVV10": 135, "r²SCAN": 130, "PBEsol": 127, "LDA": 138, "HSE06": 129}, "C13_GPa": {"r²SCAN+rVV10": 105, "r²SCAN": 101, "PBEsol": 100, "LDA": 109, "HSE06": 101}, "C44_GPa": {"r²SCAN+rVV10": 81, "r²SCAN": 82, "PBEsol": 76, "LDA": 80, "HSE06": 85}, "sound_speed_along_c_km_per_s": {"r²SCAN+rVV10": 7.58, "r²SCAN": 7.55, "PBEsol": 7.38, "LDA": 7.54, "HSE06": 7.55}, "gap_eV": {"r²SCAN+rVV10": 1.44, "r²SCAN": 1.47, "PBEsol": 1.17, "LDA": 1.1, "HSE06": 2.44}, "lattice_constants_A": {"r²SCAN+rVV10": [3.214, 5.202], "r²SCAN": [3.222, 5.215], "PBEsol": [3.217, 5.21], "LDA": [3.187, 5.164], "HSE06": [3.225, 5.209]}, "what_explains_them_in_r²SCAN+rVV10": {"c_over_a": 1.618, "mean_u": 0.3773, "least_and_most_buckling_of_a_column_A": [0.56, 0.7], "volume_per_cation_site_A3": 23.27, "density_g_per_cm3": 6.06, "by_element": {"Ga": {"coordination": 3.9, "bond_A": 1.945, "bader_charge_e": 1.66, "born_charge_11_33_e": [2.72, 2.83], "shift_against_N_pm_per_MV_per_cm": 0.27, "shift_against_N_pm_per_percent_of_strain": 0.88}, "Zn": {"coordination": 3.9, "bond_A": 2.02, "bader_charge_e": 1.12, "born_charge_11_33_e": [1.91, 2.1], "shift_against_N_pm_per_MV_per_cm": 0.3, "shift_against_N_pm_per_percent_of_strain": 1.11}, "Nb": {"coordination": 3.9, "bond_A": 1.949, "bader_charge_e": 2.36, "born_charge_11_33_e": [3.93, 4.52], "shift_against_N_pm_per_MV_per_cm": 0.23, "shift_against_N_pm_per_percent_of_strain": 1.29}, "N": {"coordination": 3.9, "bond_A": 1.958, "bader_charge_e": -1.63, "born_charge_11_33_e": [-2.69, -2.85]}}, "largest_shear_stress_that_the_held_shape_leaves_GPa": 0.4, "effective_polar_frequency_11_33_per_cm": [522, 497], "ions'_part_of_the_permittivity_33": {"linear": 6.14, "between fields of ±1 MV/cm": 6.14}, "with_the_ions_clamped": {"e33_C_per_m2": -0.96, "C33_GPa": 435}, "ions'_part_of_e33_C_per_m2": {"linear": 1.88, "between strains of ±0.5%": 1.88}}}}, "changes": {"from": "GaN, stress-free", "the wurtzite phase's static permittivity along c": {"r²SCAN+rVV10": 1.78, "r²SCAN": 1.82, "PBEsol": 2.0, "LDA": 1.98, "HSE06": 1.78, "methods_agree_on_the_sign": "yes"}, "the wurtzite phase's e33, in C/m²": {"r²SCAN+rVV10": 0.13, "r²SCAN": 0.11, "PBEsol": 0.14, "LDA": 0.17, "HSE06": 0.08, "methods_agree_on_the_sign": "yes"}, "the wurtzite phase's d33 with its plane clamped, in pm/V": {"r²SCAN+rVV10": 0.75, "r²SCAN": 0.68, "PBEsol": 0.82, "LDA": 0.86, "HSE06": 0.61, "methods_agree_on_the_sign": "yes"}, "the wurtzite phase's thickness coupling kt², in %": {"r²SCAN+rVV10": 0.6, "r²SCAN": 0.5, "PBEsol": 0.6, "LDA": 0.7, "HSE06": 0.4, "methods_agree_on_the_sign": "yes"}, "the wurtzite phase's C33, in GPa": {"r²SCAN+rVV10": -64, "r²SCAN": -63, "PBEsol": -60, "LDA": -64, "HSE06": -65, "methods_agree_on_the_sign": "yes"}}, "r²SCAN+rVV10_structure_of_the_wurtzite_phase": {"cell_A": [[9.643, 0.0, 0.0], [0.0, 11.135, 0.0], [0.0, 0.0, 10.404]], "fractional_positions": {"Ga": "0.0000 0.9998 0.9980; 0.1629 0.2488 0.0003; 0.9968 0.1667 0.2478; 0.1578 0.4117 0.2518; 0.0000 0.0019 0.4998; 0.1633 0.2515 0.4936; 0.9938 0.1661 0.7522; 0.1586 0.4174 0.7537; 0.9974 0.4995 0.0008; 0.0013 0.6614 0.2524; 0.1663 0.9250 0.2536; 0.9972 0.4971 0.5010; 0.1596 0.7552 0.4977; 0.9944 0.6638 0.7520; 0.1617 0.9208 0.7569; 0.3333 0.1678 0.2533; 0.5011 0.4079 0.2544; 0.5019 0.2496 0.4945; 0.3343 0.4911 0.9980; 0.5056 0.7546 0.9893; 0.5005 0.9313 0.2544; 0.5030 0.7560 0.4984; 0.5061 0.9204 0.7540; 0.8294 0.2473 0.9997; 0.6680 0.1662 0.2491; 0.6684 0.0011 0.4995; 0.8331 0.2506 0.4986; 0.6722 0.1655 0.7530; 0.8320 0.4152 0.7508; 0.6661 0.4964 0.9936; 0.8396 0.7526 0.9916; 0.8343 0.9242 0.2513; 0.6687 0.4928 0.5048; 0.8383 0.7539 0.5018; 0.6744 0.6637 0.7514; 0.8342 0.9186 0.7528", "Zn": "0.1593 0.7549 0.9959; 0.3339 0.9971 0.0017; 0.5063 0.2482 0.0018; 0.3324 0.0007 0.4970; 0.5058 0.4153 0.7562; 0.3320 0.4915 0.4989; 0.6673 0.0016 0.9999; 0.8389 0.4106 0.2526", "Nb": "0.3332 0.1676 0.7454; 0.3301 0.6667 0.2483; 0.3332 0.6658 0.7504; 0.6712 0.6665 0.2459", "N": "0.0004 0.9997 0.1877; 0.1659 0.2487 0.1874; 0.9984 0.1662 0.4368; 0.1585 0.4158 0.4366; 0.9994 0.0019 0.6871; 0.1612 0.2528 0.6866; 0.9992 0.1677 0.9381; 0.1644 0.4159 0.9402; 0.0046 0.5031 0.1860; 0.1670 0.7507 0.1967; 0.9986 0.6651 0.4397; 0.1593 0.9156 0.4387; 0.9984 0.5001 0.6893; 0.1636 0.7507 0.6881; 0.9960 0.6609 0.9360; 0.1615 0.9203 0.9375; 0.3325 0.0020 0.1960; 0.4996 0.2475 0.1957; 0.3314 0.1740 0.4414; 0.5063 0.4164 0.4389; 0.3338 0.9970 0.6951; 0.5032 0.2448 0.6848; 0.3267 0.1730 0.9265; 0.5000 0.4208 0.9459; 0.3311 0.4984 0.1918; 0.4997 0.7523 0.1862; 0.3331 0.6745 0.4347; 0.5069 0.9149 0.4390; 0.3232 0.5049 0.6947; 0.5041 0.7477 0.6861; 0.3384 0.6614 0.9373; 0.5003 0.9121 0.9346; 0.6680 0.9991 0.1949; 0.8325 0.2445 0.1858; 0.6686 0.1659 0.4394; 0.8329 0.4165 0.4443; 0.6692 0.9991 0.6866; 0.8342 0.2506 0.6868; 0.6720 0.1681 0.9331; 0.8334 0.4157 0.9392; 0.6597 0.5057 0.1879; 0.8383 0.7503 0.1877; 0.6686 0.6655 0.4344; 0.8347 0.9162 0.4390; 0.6720 0.5033 0.6888; 0.8339 0.7516 0.6874; 0.6704 0.6665 0.9411; 0.8398 0.9138 0.9367"}}, "run_times": ["one phase's search with PET-MAD, and its r²SCAN+rVV10 relaxations in our DFT code, 2 runs (96 atoms): 147 to 152 s each on 8 vCPUs (AMD EPYC).", "r²SCAN+rVV10 relaxations and responses to fields and strains, for 1 phase, in our DFT code (96 atoms): 111 s on one H200.", "the phases relaxed again in r²SCAN, in our DFT code, with steps from PET-MAD (96 atoms): 98 s on 8 vCPUs (AMD EPYC).", "r²SCAN relaxations and responses to fields and strains, for 1 phase, in our DFT code (96 atoms): 76 s on one H200.", "the phases relaxed again in PBEsol, in our DFT code, with steps from PET-MAD (96 atoms): 58 s on 8 vCPUs (AMD EPYC).", "PBEsol relaxations and responses to fields and strains, for 1 phase, in our DFT code (96 atoms): 61 s on one H200.", "the phases relaxed again in LDA, in our DFT code, with steps from PET-MAD (96 atoms): 60 s on 8 vCPUs (AMD EPYC).", "LDA relaxations and responses to fields and strains, for 1 phase, in our DFT code (96 atoms): 55 s on one H200.", "HSE06 relaxations and responses to fields and strains, for 1 phase, in our DFT code (96 atoms): 214 s on one H200."]}